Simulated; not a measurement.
{"formula": "C20H22Ag2F12O4S4", "space_group": "P-1", "property": "spin–orbit splittings at the band edges", "method": {"name": "r²SCAN with spin–orbit coupling", "program": "dft", "known_error": "In our tests on 11 semiconductors with no atom heavier than tellurium, r²SCAN's split-off energies were typically 5% under the measured ones (in Carrier and Wei, arXiv:cond-mat/0403409), while its gaps are usually too narrow, and its spin splittings have had only one test against measurement (Sakano et al., arXiv:1205.3005)."}, "notes": ["The bands, and so the gap, were made self-consistent with spin–orbit coupling, with no atom moved.", "The crystal has an inversion, which with time reversal keeps every level twofold, so no band's spins are split.", "Coordinates of k are in the reciprocal axes of the conventional cell.", "The remaining notes are on the crystal's structure and ground state.", "r²SCAN+rVV10 puts Cu's and Ag's filled d levels too high, so such a compound's gap is typically 0.6 to 1.1 eV too narrow, and can close."], "caution": "The crystal's structure or ground state is in some doubt; see the notes after the results.", "values": {"r²SCAN_gap_without_the_coupling_eV": 2.78, "r²SCAN_gap_with_the_coupling_eV": 2.77, "valence_top_at": "zone-boundary point k = (0.5, 0, −0.5)", "conduction_bottom_at": "near k = (0.25, −0.29, 0.21)", "valence_spin_splitting_meV": 0, "valence_spin_splitting_coefficient_α_eV_Å": 0, "conduction_spin_splitting_meV": 0, "conduction_spin_splitting_coefficient_α_eV_Å": 0}, "structure": {"cell": {"a": 7.795, "b": 8.694, "c": 10.805, "alpha": 103.02, "beta": 96.2, "gamma": 101.74}, "sites": [["Ag", "2i", 0.1793, 0.2054, 0.0467], ["H", "2i", 0.0279, 0.9889, 0.7348], ["H", "2i", 0.1337, 0.6612, 0.071], ["H", "2i", 0.1277, 0.5764, 0.9057], ["H", "2i", 0.1256, 0.7372, 0.734], ["H", "2i", 0.2055, 0.9746, 0.6479], ["H", "2i", 0.2553, 0.4242, 0.4892], ["H", "2i", 0.3463, 0.8451, 0.7993], ["H", "2i", 0.3991, 0.5605, 0.0334], ["H", "2i", 0.4318, 0.8008, 0.2181], ["H", "2i", 0.4566, 0.6888, 0.9313], ["H", "2i", 0.4837, 0.9319, 0.1166], ["C", "2i", 0.1158, 0.6176, 0.369], ["C", "2i", 0.1691, 0.9894, 0.7437], ["C", "2i", 0.2072, 0.4837, 0.3085], ["C", "2i", 0.197, 0.6762, 0.9878], ["C", "2i", 0.2073, 0.8505, 0.7971], ["C", "2i", 0.2669, 0.3926, 0.3884], ["C", "2i", 0.341, 0.2612, 0.3425], ["C", "2i", 0.3882, 0.1674, 0.4418], ["C", "2i", 0.3928, 0.6783, 0.0156], ["C", "2i", 0.4899, 0.8135, 0.1324], ["O", "2i", 0.211, 0.4688, 0.1915], ["O", "2i", 0.3672, 0.2037, 0.2313], ["S", "2i", 0.1525, 0.8638, 0.9583], ["S", "2i", 0.2786, 0.1953, 0.8374], ["F", "2i", 0.0628, 0.4376, 0.6615], ["F", "2i", 0.1544, 0.6679, 0.498], ["F", "2i", 0.1582, 0.7483, 0.3223], ["F", "2i", 0.2393, 0.0672, 0.4574], ["F", "2i", 0.4623, 0.2638, 0.5591], ["F", "2i", 0.5, 0.0758, 0.402]], "relaxed_in": "r²SCAN+rVV10", "starting_structure": "a measured one from the Crystallography Open Database"}, "ground_state": {"method": "r²SCAN+rVV10", "program": "dft", "energy_above_hull_meV_per_atom": 264, "magnetic_order": "none"}, "notes_on_the_results": {"notes": ["Without the coupling, neither edge is a threefold level that lies clear of the other bands, so no split-off energy is given.", "The remaining notes are on the crystal's structure and ground state.", "The crystal's relaxation moved far from the starting structure.", "Its volume ends 6% smaller than in the measured structure from which it began. The calculation leaves out thermal and zero-point expansion."]}, "run_times": {"this_property": ["r²SCAN single point, 2 runs (64 atoms): 10 s (18 k-points) and 23 s (60 k-points) on 16 vCPUs (AMD EPYC).", "r²SCAN single point with band energies, 2 runs (64 atoms, 18 k-points): 24 s (bands at 37 k-points) and 38 s (bands at 82 k-points) on 16 vCPUs (AMD EPYC).", "r²SCAN+SOC single point with band energies (64 atoms, 18 k-points, with a search for the band edges over many further k-points): 48 s on 16 vCPUs (AMD EPYC).", "Together these used 38 vCPU-minutes."]}}